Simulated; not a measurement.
{"formula": "CsRbSnS3", "space_group": "C2/m", "property": "spin–orbit splittings at the band edges", "method": {"name": "r²SCAN with spin–orbit coupling", "program": "dft", "known_error": "In our tests on 11 semiconductors with no atom heavier than tellurium, r²SCAN's split-off energies were typically 5% under the measured ones (in Carrier and Wei, arXiv:cond-mat/0403409), while its gaps are usually too narrow, and its spin splittings have had only one test against measurement (Sakano et al., arXiv:1205.3005)."}, "notes": ["The bands, and so the gap, were made self-consistent with spin–orbit coupling, with no atom moved.", "The crystal has an inversion, which with time reversal keeps every level twofold, so no band's spins are split.", "The remaining notes are on the crystal's structure and ground state.", "The gap in r²SCAN+rVV10 is typically 20 to 30% too narrow, by our tests."], "structure": {"cell": {"a": 14.098, "b": 7.1, "c": 10.108, "beta": 126.68}, "sites": [["Cs", "4i", 0.1918, 0, 0.8173], ["Rb", "4i", 0.4198, 0, 0.6403], ["Sn", "4i", 0.1272, 0, 0.1951], ["S", "4g", 0, 0.2549, 0], ["S", "4i", 0.1223, 0, 0.4219], ["S", "4i", 0.3108, 0, 0.2417]], "relaxed_in": "r²SCAN+rVV10", "starting_structure": "a calculated one, made by putting other elements into a structure from the Materials Project or the Crystallography Open Database and relaxing it with the learned potential PET-OMat"}, "values": {"r²SCAN_gap_without_the_coupling_eV": 2.85, "r²SCAN_gap_with_the_coupling_eV": 2.85, "valence_top_at": "Γ", "conduction_bottom_at": "Γ", "valence_spin_splitting_meV": 0, "valence_spin_splitting_coefficient_α_eV_Å": 0, "conduction_spin_splitting_meV": 0, "conduction_spin_splitting_coefficient_α_eV_Å": 0}, "ground_state": {"method": "r²SCAN+rVV10", "program": "dft", "energy_above_hull_meV_per_atom": 0, "magnetic_order": "none"}, "notes_on_the_results": {"notes": ["Without the coupling, neither edge is a threefold level that lies clear of the other bands, so no split-off energy is given."]}, "run_times": {"this_property": ["r²SCAN single point, 2 runs (12 atoms): 14 s (30 k-points) and 36 s (108 k-points) on 4 vCPUs (Intel Xeon).", "r²SCAN single point with band energies (12 atoms, 30 k-points, bands at 72 k-points): 16 s on 16 vCPUs (Intel Xeon).", "r²SCAN single point with band energies (12 atoms, 30 k-points, bands at 5 k-points): 31 s on 4 vCPUs (Intel Xeon).", "r²SCAN+SOC single point with band energies (12 atoms, 30 k-points, with a search for the band edges over many further k-points): 35 s on 16 vCPUs (Intel Xeon).", "Together these used 19 vCPU-minutes."]}}